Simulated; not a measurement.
{"formula": "Ba2CoWO6", "space_group": "Fm-3m", "property": "the electronic and static permittivities, Born charges and optical vibrations at Γ", "method": {"name": "the dielectric response, starting from the crystal as relaxed in r²SCAN0", "program": "our DFT code", "run_in": "r²SCAN+U, with HSE06's ε∞", "as_run": ["A magnet's response isn't set up here in r²SCAN0, and r²SCAN gave no gap of 0.3 eV or more, so the crystal was relaxed again in r²SCAN+U, with a U of 2.3 eV on Co and 3 eV on W. Its cell is then 1.7% larger, and its gap on the k-mesh is 2.30 eV."], "in_general": "Perturbation theory gives the electronic permittivity and, except in most magnets, the Born charges. Where it can't take the ground state's functional, another stands in. Harmonic vibrations give the ions' part. Against measurements, r²SCAN's electronic permittivity was typically 5% off (HSE06's 2%), at worst 31% high or 66% low, and the top frequency 3%. Across 120 crystals, r²SCAN's static permittivity was typically 4% off below 20, and 21% above. Our DFT code gives the electrons' response and force constants. A repeat uses VASP. Our own scripts take slopes where runs give only forces or Berry phases, impose symmetry and sum rules, find the modes, and apply Gonze and Lee's formulas.", "caveats": ["Our DFT code calculated the vibrations at Γ and the Born charges in r²SCAN+U, from the forces and the Berry phases with atoms moved, for the relaxed crystal, in its magnetic order and averaged over that order's domains. Perturbation theory here doesn't take that functional with spin, so the electronic permittivity is HSE06's, on the same structure. In our tests HSE06's electronic permittivity was 5% below the measured one in MnO, and 7 to 25% below PBEsol+U's in four oxides."]}, "notes": ["Our DFT code calculated the vibrations at Γ and the Born charges in r²SCAN+U, from the forces and the Berry phases with atoms moved, for the relaxed crystal, in its magnetic order and averaged over that order's domains. Perturbation theory here doesn't take that functional with spin, so the electronic permittivity is HSE06's, on the same structure. In our tests HSE06's electronic permittivity was 5% below the measured one in MnO, and 7 to 25% below PBEsol+U's in four oxides."], "structure": {"cell": {"a": 8.08}, "sites": [["Ba", "8c", 0.25, 0.25, 0.25], ["Co", "4a", 0, 0, 0], ["W", "4b", 0.5, 0.5, 0.5], ["O", "24e", 0.2634, 0, 0]], "relaxed_in": "r²SCAN0", "starting_structure": "a measured one from the Crystallography Open Database"}, "values": {"electronic_permittivity": "4.51 (in HSE06, on the structure from r²SCAN+U)", "static_permittivity": 22.3, "refractive_index": "2.125 (in HSE06, on the structure from r²SCAN+U)", "birefringence": "0 (in HSE06, on the structure from r²SCAN+U)", "lowest_optical_vibration_at_Γ_in_cm⁻¹": "120 (in r²SCAN+U)", "highest_vibration_at_Γ_without_the_longitudinal_shift_in_cm⁻¹": "813 (in r²SCAN+U)", "highest_vibration_at_Γ_with_the_longitudinal_shift_in_cm⁻¹": 813}, "notes_on_the_results": {"notes": ["A magnet's response isn't set up here in r²SCAN0, and r²SCAN gave no gap of 0.3 eV or more, so the crystal was relaxed again in r²SCAN+U, with a U of 2.3 eV on Co and 3 eV on W. Its cell is then 1.7% larger, and its gap on the k-mesh is 2.30 eV.", "Electronic permittivity ε∞, with the ions held: 4.51. Well below the gap and above the vibrations, the mean gives a refractive index of 2.125.", "Born charges in e, as means over directions: Ba +2.82, Co +2.85, W +7.29, O −2.63 (principal values −4.20, −1.85 and −1.85).", "Static permittivity, with the ions free and the cell held: 22.3. Of the 17.7 that the ions add to the mean, 5.90 comes from the vibration at 307 cm⁻¹ (kinetic energy 60% O and 38% W), 5.80 from that at 204 cm⁻¹ (81% Co and 14% O) and 4.68 from that at 132 cm⁻¹ (55% Ba, 24% W and 14% O). The polar vibrations' mean frequency, weighted by what each adds and taken over inverse squares, is 193 cm⁻¹.", "Optical vibrations at Γ, without the longitudinal shift, in cm⁻¹: 120 (×3), 132* (×3), 133 (×3), 204* (×3), 268 (×3), 307* (×3), 430 (×3), 549 (×2), 571* (×3), 813. Those marked * are infrared-active. The lowest one's kinetic energy is 100% Ba, and the highest one's 100% O. With the field that a long polar wave brings, the polar vibrations reach 710 cm⁻¹ at most, so the highest frequency is still the 813 of one that isn't polar.", "For comparison, the crystal was relaxed again and calculated wholly in PBEsol, with a U of 3.32 eV on Co and 6.2 eV on W. Its volume there is 2.0% smaller. That gives a mean electronic permittivity of 5.25 and a static one of 24.4, with the lowest vibration at 112 cm⁻¹."]}, "run_times": {"this_calculation": ["Our DFT code, r²SCAN relaxation (10 atoms, 7×7×7 k-mesh, spin-polarised, 7 steps): 56 s on 16 vCPUs (Intel Xeon).", "Our DFT code, r²SCAN single point (10 atoms, 9×9×9 k-mesh, spin-polarised): 12 s on 4 vCPUs (AMD EPYC).", "Our DFT code, r²SCAN+U single point, 4 runs (10 atoms, spin-polarised): from 9 s (50 k-points, light settings) to 15 s (4×4×4 k-mesh) on 4 vCPUs (Intel Xeon), summing to 46 s.", "Our DFT code, r²SCAN+U search for the lowest filling of the orbitals, 2 runs (10 atoms, spin-polarised, light settings): 4 s (16 k-points) and 55 s (25 k-points) on 4 vCPUs (Intel Xeon).", "Our DFT code, r²SCAN+U relaxation (10 atoms, 4×4×4 k-mesh, spin-polarised, 10 steps): 65 s on 4 vCPUs (Intel Xeon).", "Our DFT code, r²SCAN+U relaxation (10 atoms, 7×7×7 k-mesh, spin-polarised, 2 steps): 13 s on 16 vCPUs (AMD EPYC).", "Our DFT code, r²SCAN+U single point with band energies (10 atoms, 7×7×7 k-mesh, bands at 63 k-points, spin-polarised): 11 s on 16 vCPUs (AMD EPYC).", "Our DFT code, r²SCAN+U single point with band energies (10 atoms, 7×7×7 k-mesh, bands at 30 k-points, spin-polarised): 38 s on 4 vCPUs (Intel Xeon).", "Our DFT code, r²SCAN+U finite-difference Γ-point phonons with their ground state (10 atoms, 5×5×5 k-mesh, spin-polarised): 2.5 min on 16 vCPUs (Intel Xeon).", "Our DFT code, r²SCAN+U single point with Berry-phase polarisation, 7 runs (10 atoms, 5×5×5 k-mesh, spin-polarised): 32 to 98 s each on 4 vCPUs (Intel Xeon), summing to 9.3 min.", "Our DFT code, r²SCAN+U single point with Berry-phase polarisation, 2 runs (10 atoms, 5×5×5 k-mesh, spin-polarised): 36 to 50 s each on 16 vCPUs (Intel Xeon).", "Our DFT code, HSE06 single point (10 atoms, 3×3×3 k-mesh, spin-polarised): 27 s on 16 vCPUs (Intel Xeon).", "Our DFT code, HSE06 DFPT permittivity and Born charges with their ground state (10 atoms, 3×3×3 k-mesh, 4×4×4 k-mesh for the field's response in a reduced basis, 3×3×3 k-mesh for the exact exchange in that response, spin-polarised): 11 min on 16 vCPUs (AMD EPYC).", "Our DFT code, PBEsol+U single point, 4 runs (10 atoms, spin-polarised): from 5 s (50 k-points, light settings) to 13 s (4×4×4 k-mesh) on 4 vCPUs (Intel Xeon), summing to 41 s.", "Our DFT code, PBEsol+U search for the lowest filling of the orbitals, 2 runs (10 atoms, spin-polarised, light settings): 7 s (25 k-points) and 13 s (16 k-points) on 4 vCPUs (Intel Xeon).", "Our DFT code, PBEsol+U relaxation (10 atoms, 4×4×4 k-mesh, spin-polarised, 7 steps): 36 s on 4 vCPUs (Intel Xeon).", "Our DFT code, PBEsol+U relaxation (10 atoms, 7×7×7 k-mesh, spin-polarised, 2 steps): 8 s on 16 vCPUs (AMD EPYC).", "Our DFT code, PBEsol+U single point with band energies, 2 runs (10 atoms, 7×7×7 k-mesh, spin-polarised): 25 s (bands at 42 k-points) and 29 s (bands at 63 k-points) on 4 vCPUs (Intel Xeon).", "Our DFT code, PBEsol+U DFPT Γ-point phonons, permittivity and Born charges with their ground state (10 atoms, 5×5×5 k-mesh, 6×6×6 k-mesh for the field's response in a reduced basis, spin-polarised): 3.0 min on 16 vCPUs (Intel Xeon).", "Together these used 6.3 vCPU-hours."]}}